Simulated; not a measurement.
{"formula": "NaPb2PuO6", "space_group": "R3", "property": "relaxed structure and formation energy", "method": {"name": "r²SCAN", "program": "dft", "known_error": "On compounds of Pa to Cm in our tests, with or without rVV10, it missed over 50 measured formation enthalpies by 0.07 to 0.08 eV per atom and 147 volumes by 2.2% on average."}, "notes": ["A learned potential took the relaxation's first steps, and DFT finished it. No distortion of lower symmetry was looked for, except any that an order of spins or orbitals brings, so the crystal may be unstable against one.", "The values with spin–orbit coupling rest on a further run, with no atom moved and the spins started along c. All the others leave it out. With Pa to Cm we haven't tested the coupling's effect on the formation energy against measurement, and it can differ much between functionals and between programs.", "The hull is built from a list of measured and predicted phases of these elements, in the same method. Most of those were relaxed by a learned potential and then loosely by DFT, which in a few left the potential's cell as it was.", "In our tests the cohesive energies of Th to Cm missed by up to 1 eV per atom.", "Without spin–orbit coupling, which lowers free atoms of Tl, Pb, Bi and Po, the cohesive energy is too high.", "The density takes Pu's mass number as 244.", "A label such as Pb1 counts that element's sites, in the structure's order.", "The formation energy is relative to bcc Na, fcc Pb, distorted δ-Pu (not its usual form, antiferromagnetic in r²SCAN, unlike the real metal) and O₂ molecules.", "Our list of phases has no other structure of this formula, so none was compared.", "A partly filled 5f shell has several states in r²SCAN, and a calculation can end in one that is up to 0.1 eV per atom above the lowest, with another gap and another ranking of the magnetic orders.", "The moments on plutonium are the spins alone, without the orbital moment, which opposes the spin and is usually as large or larger. The real moments on plutonium, and their order, may be quite different, or they may vanish.", "Plutonium has no stable isotope, so this crystal is radioactive.", "With spin–orbit coupling a gap in r²SCAN is usually too narrow, so it needn't be nearer the real one than the gap without.", "r²SCAN can choose the wrong magnetic order, or give one to a crystal that really has none."], "caution": "Some of these results are doubtful; see the notes after them.", "structure": {"cell": {"a": 6.013, "c": 14.569}, "sites": [["Na", "3a", 0, 0, 0], ["Pb", "3a", 0, 0, 0.2272], ["Pb", "3a", 0, 0, 0.7365], ["Pu", "3a", 0, 0, 0.5093], ["O", "9b", 0.0525, 0.7666, 0.5932], ["O", "9b", 0.0918, 0.3531, 0.1031]], "relaxed_in": "r²SCAN", "before_relaxation": {"source": "a calculated one from the Alexandria database", "space_group": "R3", "cell": {"a": 6.077, "c": 15.094}, "sites": [["Na", "3a", 0, 0, 0], ["Pb", "3a", 0, 0, 0.2222], ["Pb", "3a", 0, 0, 0.734], ["Pu", "3a", 0, 0, 0.5127], ["O", "9b", 0.0439, 0.7617, 0.5948], ["O", "9b", 0.0859, 0.3554, 0.1082]]}}, "values": {"formation_energy_eV_per_atom": -1.887, "energy_above_hull_meV_per_atom": 75, "cohesive_energy_eV_per_atom": 4.59, "band_gap_eV": 1.56, "gap_is_direct": false, "least_direct_gap_eV": 1.58, "density_g_per_cm3": 8.49, "volume_Å3_per_atom": 15.2, "magnetic_order": "ferromagnetic", "kind_of_order_is_decided_in_this_method": false, "net_moment_μB_per_formula_unit": 1.0, "formation_energy_with_spin_orbit_eV_per_atom": -1.885, "band_gap_with_spin_orbit_eV": 1.16, "dimensions_of_bonding": 3, "is_polar": true, "nearest_neighbours_Å": {"Pu–O": 2.0, "Na–O": 2.32, "Pb–O": 2.52}, "neighbours": {"Na": "6 O (3 at 2.32 and 3 at 2.43 Å) [NaO₆ octahedron, angles 86 to 100°]", "Pb1": "6 O (3 at 2.52 and 3 at 2.63 Å)", "Pb2": "6 O (3 at 2.55 and 3 at 2.62 Å)", "Pu": "6 O (3 at 2.00 and 3 at 2.01 Å) [PuO₆ octahedron, angles 87 to 95°]", "O1": "1 Pu at 2.00 Å, 1 Na at 2.32 Å and 2 Pb at 2.52 and 2.62 Å", "O2": "1 Pu at 2.01 Å, 1 Na at 2.43 Å and 2 Pb at 2.55 and 2.63 Å"}, "shortest_distances_of_other_pairs_Å": {"Na–Pb": 3.31, "Pb–Pu": 3.31}, "lowest_mixture_of_other_formulas": [{"formula": "Pb3O4", "space_group": "P4_2/mbc", "share_of_atoms": 0.467, "formation_energy_eV_per_atom": -1.166, "structure_is_from": "the Materials Project"}, {"formula": "Na2Pu2O7", "space_group": "P2_1/m", "share_of_atoms": 0.367, "formation_energy_eV_per_atom": -2.595, "structure_is_by_analogy": true}, {"formula": "Na2PuO4", "space_group": "Pbam", "share_of_atoms": 0.117, "formation_energy_eV_per_atom": -2.465, "structure_is_by_analogy": true}, {"formula": "PuO2", "space_group": "Fm-3m", "share_of_atoms": 0.05, "formation_energy_eV_per_atom": -3.581, "structure_is_from": "the Materials Project"}], "energy_above_that_mixture_meV_per_atom": 75}, "notes_on_the_results": {"notes": ["The lowest orders that were compared lie within 1 meV per magnetic atom of each other, so in this method the crystal would order only below about 10 K, if at all, unless other pairs of spins couple more strongly.", "Through its 6 O, Na shares a face with 1 Pb, edges with 3 Pb, and corners with 3 Pb and 6 Pu. Through its 6 O, Pb1 shares a face with 1 Na, edges with 3 Pu, and corners with 3 Na and 6 Pb (Pb–O–Pb 107 to 114°). Through its 6 O, Pb2 shares a face with 1 Pu, edges with 3 Na, and corners with 6 Pb (Pb–O–Pb 107 to 114°) and 3 Pu. Through its 6 O, Pu shares a face with 1 Pb, edges with 3 Pb, and corners with 6 Na and 3 Pb.", "The magnetic order is undecided, since the lowest states are too close to rank with confidence.", "The band gap is indirect, from the zone-boundary point k = (0, 0.5, 1) to a point near k = (0.41, −0.05, 1.27). Both edges of the gap belong to the majority spin. The least direct gap within one spin lies at the zone-boundary point k = (0, 0.5, 1). r²SCAN puts the filled 5f levels of plutonium too high and the empty ones too low, so the real gap may be much wider than r²SCAN's, as it was by 1.5 to 2 eV in our tests of three dioxides. Here k is in the reciprocal axes of the conventional cell."]}, "run_times": {"relaxation_and_ground_state": ["The learned potential PET-OMat, first guess at the structure, which DFT may not use (10 atoms): 10 s on 4 vCPUs (Intel Xeon).", "r²SCAN single point, 4 runs: from 8 s (10 atoms, 4×4×4 k-mesh, light settings) to 48 s (20 atoms, 32 k-points, spin-polarised, light settings) on 4 vCPUs (Intel Xeon), summing to 97 s.", "r²SCAN single point, 9 runs (spin-polarised): from 17 s (10 atoms, 4×4×4 k-mesh) to 3.2 min (20 atoms, 200 k-points) on 16 vCPUs (Intel Xeon), summing to 7.4 min.", "r²SCAN relaxation (10 atoms, 4×4×4 k-mesh, spin-polarised, 8 steps): 34 s on 16 vCPUs (Intel Xeon).", "r²SCAN single point with band energies, 3 runs (10 atoms, 400 k-points, spin-polarised): from 31 s (bands at 15 k-points) to 45 s (bands at 82 k-points) on 16 vCPUs (Intel Xeon), summing to 2.0 min.", "r²SCAN single point with band energies (10 atoms, 50 k-points, bands at 15 k-points, spin-polarised): 29 s on 4 vCPUs (Intel Xeon).", "r²SCAN+SOC single point with band energies, 2 runs (10 atoms, 50 k-points): 49 s (bands at 15 k-points) and 3.2 min (with a search for the band edges over many further k-points) on 16 vCPUs (Intel Xeon).", "Together these used 3.9 vCPU-hours."]}}